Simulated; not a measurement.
{"formula": "BaS", "space_group": "Fm-3m", "property": "electronic permittivity and Born charges", "method": {"name": "HSE06 perturbation theory, with the ions held, on the structure from r²SCAN+rVV10", "program": "dft", "known_error": "In our tests of HSE06 on 19 crystals without moments, the electronic permittivity was typically 2% from the measured one, and at worst 35% too low."}, "notes": ["The indices and the reflectance, at normal incidence, hold well below the gap and above the vibrations, and the polarisability is by Clausius and Mossotti's relation.", "The structure's stability wasn't tested in HSE06.", "The remaining notes are on the crystal's structure and ground state.", "The gap in r²SCAN+rVV10 is typically 20 to 30% too narrow, by our tests."], "structure": {"cell": {"a": 6.392}, "sites": [["Ba", "4a", 0, 0, 0], ["S", "4b", 0.5, 0.5, 0.5]], "relaxed_in": "r²SCAN+rVV10", "starting_structure": "a measured one from the Crystallography Open Database"}, "values": {"electronic_permittivity": 4.29, "refractive_index": 2.07, "principal_refractive_indices": [2.071, 2.071, 2.071], "birefringence": 0.0, "reflectance_below_the_gap": 0.122, "electronic_polarisability_Å3_per_formula_unit": 8.15, "electronic_permittivity_tensor": [[4.29, 0, 0], [0, 4.29, 0], [0, 0, 4.29]], "born_charges_e": [{"site": "Ba", "mean": 2.55}, {"site": "S", "mean": -2.55}]}, "measured": ["Measured: electronic permittivity 4.5 (rock-salt).", "Measured: electronic permittivity 4.64 (rock-salt).", "Measured: refractive index 2.155 (B1, rock salt, at 589 nm).", "Measured: refractive index 2.155 (at 589 nm)."], "ground_state": {"method": "r²SCAN+rVV10", "program": "dft", "energy_above_hull_meV_per_atom": 0, "magnetic_order": "none"}, "run_times": {"this_property": ["HSE06 single point (2 atoms, 4×4×4 k-mesh): 3 s on 16 vCPUs (Intel Xeon).", "HSE06 DFPT permittivity and Born charges with their ground state (2 atoms, 4×4×4 k-mesh, 6×6×6 k-mesh for the field's response in a reduced basis, 3×3×3 k-mesh for the exact exchange in that response): 46 s on 16 vCPUs (Intel Xeon).", "Together these used 13 vCPU-minutes."]}}